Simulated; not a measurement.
{"formula": "NaAl(AsO4)F", "space_group": "C2/c", "property": "large polarons", "method": {"name": "r²SCAN, by Fröhlich's model and Feynman's solution of it, from the band masses, the Born charges and the vibrations at Γ", "program": "dft", "known_error": "In our tests on six simple semiconductors and halides, the electrons' coupling lay within 20% of the value that follows from measurements in five (listed by Devreese, arXiv:cond-mat/0004497) and was half of it in CuCl (whose measured phonon we took from memory), and holes, edges of d or f bands and compounds of Pb, Bi or Po weren't tested."}, "notes": ["Spin–orbit coupling is left out. Where an edge is made of the levels of As, other than s levels, it can change that carrier's mass severalfold, and the other values change with the mass.", "Masses are in electron masses, at the polar phonons' energy from each band edge, and α is the Fröhlich coupling. The model leaves out short-range forces, which can trap a carrier whatever its α.", "The remaining notes are on the crystal's structure and ground state.", "The gap in r²SCAN is typically 20 to 30% too narrow, by our tests."], "caution": "Some of these results are doubtful; see the notes after them.", "values": {"electron_frohlich_coupling": 2.35, "electron_polaron_binding_meV": 172, "electron_polaron_mass_m_e": 0.77, "hole_frohlich_coupling": 5.92, "hole_polaron_binding_meV": null, "hole_polaron_mass_m_e": null, "mean_longitudinal_polar_phonon_meV": 71}, "structure": {"cell": {"a": 6.575, "b": 8.5, "c": 7.009, "beta": 115.5}, "sites": [["Na", "4e", 0, 0.3288, 0.25], ["Al", "4a", 0, 0, 0], ["As", "4e", 0, 0.6857, 0.25], ["O", "8f", 0.1025, 0.2028, 0.6115], ["O", "8f", 0.1994, 0.4361, 0.9157], ["F", "4e", 0, 0.066, 0.25]], "relaxed_in": "r²SCAN", "starting_structure": "a measured one from the Crystallography Open Database"}, "ground_state": {"method": "r²SCAN", "program": "dft", "energy_above_hull_meV_per_atom": 0, "magnetic_order": "none"}, "notes_on_the_results": {"notes": ["ε∞ is 2.67 and ε₀ is 7.20, and 1/ε∞ − 1/ε₀, as a mean over directions, is 0.235. The longitudinal polar modes that screen most lie between 41 and 118 meV.", "Electrons, at Γ: the conductivity mass is 0.48, and α uses ⟨√m⟩² = 0.48. Summed over the polar modes, α is 2.35, and with a mean phonon of 71 meV the length √(ħ/2mω) is 10.6 Å. The polaron is bound by 172 meV, and its mass is 0.77.", "Holes, at Γ: the conductivity mass is 2.8, and α uses ⟨√m⟩² = 3.0. Summed over the polar modes, α is 5.92, and with a mean phonon of 70 meV the length √(ħ/2mω) is 4.3 Å. The polaron is bound by 460 meV, and its mass is 22. The polaron's binding and mass count as no value, since so strongly coupled a carrier may well trap itself and hop, which a large polaron's model doesn't describe."]}, "run_times": {"this_property": ["r²SCAN DFPT Γ-point phonons, permittivity and Born charges with their ground state (16 atoms, 63 k-points, further k-points of its own for the field's response): 38 s on 16 vCPUs (Intel Xeon).", "r²SCAN single point with band energies (16 atoms, 63 k-points, bands at 105 k-points): 8 s on 16 vCPUs (Intel Xeon).", "Together these used 12 vCPU-minutes."]}}